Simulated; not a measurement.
{"formula": "FeNi", "space_group": "C2/m", "property": "surface energy and work function", "of": {"face": "(2 0 -1)", "termination": "Ni, with Fe at 0.91 Å beneath it as cut"}, "method": {"name": "r²SCAN on a slab", "program": "dft", "known_error": "In our r²SCAN tests on four faces of Fe and Ni, work functions were 0.25 to 1.0 eV too low, and Fe's mean surface energy matched measurement; other magnets' are untested."}, "notes": ["The slab was started in the crystal's magnetic order, and no other was tried at the face.", "The surface stress is rough: in our test on one face of a metal, it went from 0.8 to 1.9 N/m with the mesh and the thickness.", "The moments are sizes, for each element's outermost atoms, however deep those lie. Each is within a sphere whose radius is about 0.4 of its atom's shortest bond, so a change in that bond at the face changes the value by that alone.", "The cut breaks 43.5 Fe–Ni (2.44 to 2.54 Å), 14.5 Ni–Ni (2.50 Å) and 7.3 Fe–Fe (2.55 Å) bonds per nm², for the two new faces together.", "The slab is bare and stoichiometric. A learned potential (PET-OMat) chose its cut and starting positions, from which r²SCAN relaxed it. A reconstruction may have been missed, and no other thickness was tried.", "The remaining notes are on the crystal's structure and ground state.", "r²SCAN puts the magnetic metals Cr, Fe and Co too low in energy beside many of their compounds, so one that has been made can seem unstable, most of all where that element is among its competing phases.", "r²SCAN can give a metal moments that are too large, or that the real one lacks, and can choose the wrong order."], "caution": "The crystal's structure or ground state is in some doubt; see the notes after the results.", "structure": {"cell": {"a": 8.32, "b": 2.516, "c": 4.359, "beta": 99.94}, "sites": [["Fe", "4i", 0.1212, 0, 0.3557], ["Ni", "4i", 0.3718, 0, 0.1352]], "relaxed_in": "r²SCAN", "starting_structure": "a calculated one from the Alexandria database", "slab": {"atoms": 16, "thickness_A": 13.0, "surface_cell": {"a": 2.52, "b": 5.62, "gamma": 77.1}}}, "values": {"surface_energy_J_per_m2": 2.58, "work_function_eV": 4.37, "tensile_surface_stress_averaged_over_directions_N_per_m": 1.9, "outer_atoms_move_out_from_slab_middle_A": {"Ni": -0.12}, "moment_within_spheres_of_topmost_atoms_μB": {"Ni": 0.9, "Fe": 3.09}, "their_moment_within_spheres_in_the_crystal_μB": {"Ni": 0.79, "Fe": 2.97}}, "ground_state": {"method": "r²SCAN", "program": "dft", "energy_above_hull_meV_per_atom": 46, "magnetic_order": "ferromagnetic"}, "notes_on_the_results": {"notes": ["Another cut of this face gives 2.51 J/m².", "The remaining notes are on the crystal's structure and ground state.", "The crystal lies 46 meV per atom above another structure of this formula, a measured one (COD 9010017) in space group P4/mmm."]}, "run_times": {"this_property": ["The learned potential PET-OMat, first guess at the structure, which DFT may not use (4 atoms): 9 s on 4 vCPUs (Intel Xeon).", "The learned potential PET-OMat, screening and relaxations of candidate slabs, 3 runs (at most 96 atoms): from 18 s (1 face) to 75 s (13 faces) on 16 vCPUs, summing to 1.9 min.", "r²SCAN relaxation in a fixed cell, 5 runs (spin-polarised, cell with vacuum): from 22 s (12 atoms, 135 k-points, 5 steps) to 44 s (16 atoms, 105 k-points, 4 steps) on 16 vCPUs (AMD EPYC), summing to 3.0 min.", "r²SCAN single point, 8 runs (spin-polarised): from 24 s (12 atoms, 286 k-points, cell with vacuum) to 83 s (16 atoms, 220 k-points, cell with vacuum) on 16 vCPUs (AMD EPYC), summing to 6.3 min.", "Together these used 3.0 vCPU-hours.", "These runs were for 5 cuts of its faces together."]}}